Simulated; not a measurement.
{"formula": "Ag2Ta4O11", "space_group": "R-3c", "property": "point defect", "of": {"defect": "Ti on Ta's site", "site": ["Ta", "18e", 0.3635, 0, 0.25]}, "method": {"name": "HSE06 supercell at one k-point, with the atoms held where r²SCAN left them after a search in PBEsol, and corrected for its size", "program": "VASP 6.6.1, with our DFT code for the band gap and the permittivities, and pydefect 0.10.1 for the correction", "known_error": "Only two deep acceptors' levels were checked, which were 0.06 and 0.13 eV deeper than measured; it binds localised holes less deeply than our study in r²SCAN, by up to 2 eV in the widest gaps."}, "notes": ["Where Ti has a partly filled d or f shell, its levels are less sure, since its structures and spins come from semilocal functionals, and a hybrid too can misplace such a shell.", "This Ti has no valence electron left to give once the defect's charge is −1, so at +1 the further holes are on the host's atoms. Only the nearest neighbours are listed, so longer bonds may be left out.", "In such a compound of Ta, HSE06's gap may be too wide as well as too narrow, and the levels' depths err with it.", "The remaining notes are on the crystal's structure and ground state.", "r²SCAN puts Cu's and Ag's filled d levels too high, so such a compound's gap is typically 0.8 to 1.5 eV too narrow, and can close."], "caution": "Some of these results are doubtful; see the notes after them.", "structure": {"cell": {"a": 6.213, "c": 36.957}, "sites": [["Ag", "12c", 0, 0, 0.1707], ["Ta", "6b", 0, 0, 0], ["Ta", "18e", 0.3635, 0, 0.25], ["O", "12c", 0, 0, 0.0932], ["O", "18e", 0.752, 0, 0.25], ["O", "36f", 0.0347, 0.2768, 0.531]], "relaxed_in": "r²SCAN", "starting_structure": "a calculated one from the Materials Project"}, "values": {"host_band_gap_eV": 4.13, "stable_charges": null, "transition_levels": [{"charges": "+1/0", "above_valence_band_eV": null, "below_conduction_band_eV": null}, {"charges": "0/-1", "above_valence_band_eV": null, "below_conduction_band_eV": null}]}, "ground_state": {"method": "r²SCAN", "program": "our DFT code", "energy_above_hull_meV_per_atom": 0, "magnetic_order": "none"}, "notes_on_the_results": {"notes": ["Charges from +3 to −1 were calculated, in a supercell of 102 atoms whose images lie 10.8 Å apart. There, at one mean-value k-point, away from Γ, VASP relaxed 16 defect structures with PBEsol, and then, with r²SCAN, the best at each charge that the defect held. A relaxation stops, often at its first step in the second functional, once it is predicted to gain under 4 meV more in the first or 8 meV in the second, and that gain is counted. One that runs out of steps may have up to 50 meV left. The size correction (after Kumagai and Oba) uses a static permittivity of 59 to 107 by axis. Of two sites it is on the one that is lowest at a charge of −1, by 0.09 eV in PBEsol. Its other charges were started only there, and on another site its levels may differ.", "VASP then ran HSE06 on three of the defect's structures and on the perfect cell, with the atoms held. Those are the states that were stable in r²SCAN or might become so, with any other spin that lay lowest in PBEsol but that neither of the two could hold, and the hybrid hasn't tested any other charge. The valence-band top is the perfect cell's highest level, moved by r²SCAN's step from its k-point to the true top, and the gap of 4.1 eV is HSE06's by our DFT code. These values leave out spin–orbit coupling, which narrows the ground state's gap by 0.04 eV.", "As the Fermi level rises through the gap, the defect's charge seems to go from +1 to 0, then −1. (+1/0) isn't settled: at a charge of 0, the study in r²SCAN, with self-interaction taken out, traps its hole, and the hybrid binds it less than that study does, and by under 0.6 eV if at all, on a structure from that study. The charge of +1 may not be stable at all, since the state at a charge of 0 may lie lower. (0/−1) isn't settled: at a charge of 0, the study in r²SCAN, with self-interaction taken out, traps its hole, and the hybrid binds it less than that study does, and by under 0.6 eV if at all, on a structure from that study. Whatever that state's energy, the charges +1 and −1 cross 0.52 eV above the valence-band top and 3.61 eV below the conduction-band bottom, so the acceptor level is at least that deep.", "Counting from the valence-band top, the study from r²SCAN's energies, in the same gap, has (0/−1) at 0.88 eV. That study's energy at a charge of 0 isn't plain r²SCAN's, whose self-interaction tends to spread a carrier. The trapped hole's energy is taken from its orbital, as calculated in the same structure without that carrier.", "At a charge of −1, it has 6 O at 1.89 to 2.04 Å, where Ta had 6 O at 1.97 to 2.02 Å. At a charge of +1, it has 7 O at 1.82 to 2.20 Å, where Ta had 6 O at 1.97 to 2.02 Å, and lies 0.3 Å off the site, and one O atom has moved 1.0 Å off its site, and two O have formed a bond of 1.50 Å.", "At a charge of +1, HSE06 leaves a force of 0.9 eV/Å, net of any in the perfect cell, on an atom, so that state might gain up to some tenths of an eV by relaxing. With self-interaction taken out, the study in r²SCAN traps a hole 0.88 eV from the valence-band top, at a charge of 0. Methods can differ by half an eV or more on such a carrier, even on one structure.", "These further numbers aren't settled. A state at a charge of 0 isn't counted, since a carrier is bound less than in r²SCAN with its self-interaction taken out. If it is counted, then by HSE06's own states, at +1, 0 and −1, (+1/0) lies 0.51 eV above the valence-band top, and (0/−1) lies 0.54 eV above the valence-band top.", "No starting structure put a second hole into the first one's distortion, so a state with two may lie lower than any here, which would deepen its level or add one."]}, "run_times": {"this_property": ["Our DFT code, r²SCAN single point (34 atoms, 32 k-points): 22 s on 4 vCPUs (Intel Xeon Platinum 8259CL).", "Our DFT code, HSE06 single point with band energies (34 atoms, 32 k-points, bands at 2 k-points): 96 s on 16 vCPUs (AMD EPYC).", "Our DFT code, r²SCAN single point with band energies (34 atoms, 50 k-points, bands at 4 k-points): 31 s on 4 vCPUs (Intel Xeon Platinum 8124M).", "Our DFT code, r²SCAN DFPT Γ-point phonons, permittivity and Born charges with their ground state (34 atoms, 49 k-points, further k-points of its own for the field's response): 2.8 min on 16 vCPUs (AMD EPYC).", "pydefect, finite-size charge corrections, 26 runs: 2 to 4 s each on 4 vCPUs (AMD EPYC), summing to 65 s.", "Its runs, timed or not, include those on the perfect crystal, and the semilocal search for the defect's structures."]}}